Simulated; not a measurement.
{"formula": "AgScTe3", "space_group": "P2_1/m", "property": "Bader charges", "method": {"name": "r²SCAN+rVV10, with Bader's analysis of the density", "program": "our DFT code", "known_error": "In our tests on over 100 crystals, our DFT code's and VASP's mean charges of an element differed by 0.01 e in the median, and by about 0.3 e at most, in perchlorates, where our DFT code's match a calculation with all the electrons."}, "notes": ["Sites are numbered by element in the order of the structure's list, and are given only where an element's atoms differ by 0.05 e or more.", "A Bader charge is not an oxidation state: in a salt it's usually smaller, and in an alloy it also counts how the atoms share the space.", "Our own script averages the atoms' charges, and gives any maximum of the density on a bond between two like atoms of a non-metal or metalloid to those atoms.", "Electrons between the atoms, as in an electride, count as an atom's unless the density has a maximum there.", "The values leave out spin–orbit coupling.", "The remaining notes are on the crystal's structure and ground state.", "r²SCAN+rVV10 puts Cu's and Ag's filled d levels too high, so such a compound's gap is typically 0.6 to 1.1 eV too narrow, and can close."], "structure": {"cell": {"a": 7.643, "b": 4.105, "c": 9.358, "beta": 99.44}, "sites": [["Ag", "2e", 0.1893, 0.25, 0.2566], ["Sc", "2e", 0.6085, 0.25, 0.208], ["Te", "2e", 0.098, 0.25, 0.7469], ["Te", "2e", 0.3344, 0.25, 0.5501], ["Te", "2e", 0.6634, 0.25, 0.9039]], "relaxed_in": "r²SCAN+rVV10", "starting_structure": "a calculated one from the Alexandria database"}, "values": {"mean_charges_e": {"Ag": 0.18, "Sc": 1.65, "Te": -0.61}, "charges_of_unlike_sites_e": {"Te1": -0.49, "Te2": -0.45, "Te3": -0.89}, "mean_basin_volumes_Å3": {"Ag": 22.5, "Sc": 12.1, "Te": 36.7}}, "ground_state": {"method": "r²SCAN+rVV10", "program": "our DFT code", "energy_above_hull_meV_per_atom": 101, "magnetic_order": "none"}, "run_times": {"this_property": ["Our DFT code, r²SCAN+rVV10 single point with Bader charges (10 atoms, 320 k-points): 12 s on 16 vCPUs (AMD EPYC)."]}}